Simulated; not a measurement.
{"formula": "MnCo2Zn", "space_group": "P4/mmm", "property": "altermagnetism and spin splitting", "method": {"name": "r²SCAN", "program": "dft", "known_error": "Its classing of a given order agreed with a second analysis for all 137 antiferromagnets in our tests, so it is as sure as the calculated order and structure."}, "notes": ["These values belong to the calculated collinear order, which may well not be the real one, and another order would have others.", "The remaining notes are on the crystal's structure and ground state.", "r²SCAN puts the magnetic metals Cr, Fe and Co too low in energy beside many of their compounds, so one that has been made can seem unstable, most of all where that element is among its competing phases.", "r²SCAN can give a metal moments that are too large, or that the real one lacks, and can choose the wrong order."], "caution": "The crystal's structure or ground state is in some doubt; see the notes after the results.", "structure": {"cell": {"a": 2.87, "c": 5.624}, "sites": [["Mn", "1a", 0, 0, 0], ["Co", "2h", 0.5, 0.5, 0.2436], ["Zn", "1b", 0, 0, 0.5]], "relaxed_in": "r²SCAN", "starting_structure": "a calculated one from the Alexandria database"}, "values": {"is_altermagnet": false, "largest_spin_moment_within_a_sphere_μB": 2.93}, "ground_state": {"method": "r²SCAN", "program": "dft", "energy_above_hull_meV_per_atom": 138, "magnetic_order": "antiferromagnetic"}, "notes_on_the_results": {"notes": ["In the calculated order, spins are parallel out to 2.74 Å, and opposed in 1/5 of the Co–Co pairs at 2.87 Å and in none at 3.97 Å. The real crystal's pattern can be another.", "It isn't an altermagnet, since a translation takes one spin's atoms to the other's, which makes the two spins' bands the same at every k-point. None of the orders that were searched is one.", "The remaining notes are on the crystal's structure and ground state.", "The crystal's relaxation moved far from the starting structure."]}}